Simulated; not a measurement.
{"formula": "CaYCuTe2Se", "space_group": "Cmcm", "property": "band gap under pressure", "method": {"name": "r²SCAN+rVV10, from cells of slightly less and more volume with the shape and atoms relaxed, at 0 K", "program": "dft", "known_error": "In our tests of r²SCAN on nine mostly stiff crystals without moments, the gap's dE/d ln V was on average 1.0 eV from the measured one and its dE/dP 7 meV per GPa, though a soft crystal's error per GPa can be many times that."}, "notes": ["The slopes leave out spin–orbit coupling, which can change them.", "The remaining notes are on the crystal's structure and ground state.", "r²SCAN+rVV10 puts Cu's and Ag's filled d levels too high, so such a compound's gap is typically 0.6 to 1.1 eV too narrow, and can close.", "With spin–orbit coupling a gap in r²SCAN+rVV10 is usually too narrow, so it needn't be nearer the real one than the gap without."], "values": {"gap_slope_with_pressure_meV_per_GPa": -39.9, "gap_slope_with_log_volume_eV": 2.08, "least_direct_gap_slope_with_log_volume_eV": 1.5, "hydrostatic_bulk_modulus_GPa": 52.3}, "structure": {"cell": {"a": 4.175, "b": 13.958, "c": 10.667}, "sites": [["Ca", "4c", 0, 0.2668, 0.25], ["Y", "4a", 0, 0, 0], ["Cu", "4c", 0, 0.5219, 0.25], ["Te", "8f", 0, 0.3513, 0.5694], ["Se", "4c", 0, 0.9219, 0.25]], "relaxed_in": "r²SCAN+rVV10", "starting_structure": "a calculated one from the Open Quantum Materials Database"}, "ground_state": {"method": "r²SCAN+rVV10", "program": "dft", "energy_above_hull_meV_per_atom": 36, "band_gap_eV": 0.79, "band_gap_with_spin_orbit_eV": 0.66, "magnetic_order": "none"}, "notes_on_the_results": {"notes": ["With 2% less and more volume (steps of 0.02 in ln V), and the shape and atoms relaxed, the pressure changes by +1.09 and −1.00 GPa, which is a bulk modulus of 52.3 GPa. Each 1% of volume changes a by 0.31%, b by 0.33% and c by 0.36%.", "The r²SCAN+rVV10 gap changes by −42 meV when squeezed and by +42 meV when stretched, so dE/d ln V is 2.08 eV and dE/dP is −39.9 meV per GPa.", "The least direct gap changes by −31 meV when squeezed and by +29 meV when stretched, so its dE/d ln V is 1.50 eV and its dE/dP is −28.6 meV per GPa."]}, "run_times": {"this_property": ["r²SCAN+rVV10 relaxation in a fixed cell, 6 runs (12 atoms, 144 k-points): from 9 s (1 step) to 24 s (5 steps) on 16 vCPUs (AMD EPYC), summing to 1.8 min.", "r²SCAN+rVV10 single point with band energies, 3 runs (12 atoms): from 12 s (80 k-points, bands at 54 k-points) to 13 s (96 k-points, bands at 54 k-points) on 16 vCPUs (AMD EPYC), summing to 38 s.", "Together these used 39 vCPU-minutes."]}}